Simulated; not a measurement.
{"formula": "Co3SnGe2", "space_group": "P6/mmm", "property": "electron–phonon coupling and superconductivity", "method": {"name": "Harmonic phonons and their coupling to the electrons by linear response in r²SCAN, without spin–orbit coupling, and then the isotropic Eliashberg equations, with an assumed μ* of 0.13, the conventional value (arXiv:cond-mat/9604124), which we take at the phonons' root mean square energy", "program": "dft", "known_error": "In our tests on 39 superconductors it gave 0.3 to 5.5 times the measured transition temperature, and typically 1.3 times, on 20 its λ was typically 1.5 times the value inferred from experiment, and a few metals that hardly superconduct, or don't, got transitions of up to 12 K."}, "notes": ["The mesh of phonons stands for a supercell 11 Å wide. The electrons' smearing of 0.4 eV, with which the phonons were calculated, can hide a weak charge-density wave. For the sums over the Fermi surface, the phonons and their coupling were interpolated onto a much denser mesh.", "A transition temperature of zero means that none was found down to 0.1 K.", "The remaining notes are on the crystal's structure and ground state.", "r²SCAN puts the magnetic metals Cr, Fe and Co too low in energy beside many of their compounds, so one that has been made can seem unstable, most of all where that element is among its competing phases. r²SCAN puts grey tin, the reference for Sn, about 0.1 eV per atom too far below white tin, the metal (against the real difference in Mehl et al., arXiv:2010.07168). So a metal's formation energy can be about 0.1 eV too high for each Sn atom, as our fit to measured intermetallics also finds, with a wide scatter. That changes its energy above the hull only where elemental Sn is a competing phase."], "caution": "Some of these results are doubtful; see the notes after them.", "structure": {"cell": {"a": 5.121, "c": 3.779}, "sites": [["Co", "3f", 0.5, 0, 0], ["Sn", "1a", 0, 0, 0], ["Ge", "2d", "1/3", "2/3", 0.5]], "relaxed_in": "r²SCAN", "starting_structure": "a guess, made by putting other elements into another crystal's structure, and relaxing or resizing it with learned potentials"}, "values": {"electron_phonon_coupling_lambda": 0.25, "lambda_by_the_element_that_moves": {"Co": 0.11, "Sn": 0.05, "Ge": 0.09}, "three_lowest_branches_share_of_lambda_percent": 29, "most_strongly_coupled_share_of_the_zone_that_gives_half_of_lambda_percent": 41, "superconducting_temperature_K": 0.0, "superconducting_temperature_at_other_mu_star_K": {"0.10": 0, "0.16": 0}, "superconducting_temperature_anisotropic_K": 0.0, "sommerfeld_coefficient_with_phonon_enhancement_mJ_per_K2_per_mol_of_formula_units": 5.7, "states_of_both_spins_at_fermi_level_per_eV_per_atom": 0.32, "plasma_energy_eV": 5.1, "root_mean_square_fermi_speed_1e6_m_per_s": 0.66, "coupling_weighted_logarithmic_mean_phonon_energy_meV": 18, "coupling_weighted_root_mean_square_phonon_energy_meV": 21, "lambda_times_mean_square_phonon_energy_meV2": 110, "phonon_energy_below_which_half_of_lambda_lies_meV": 17, "highest_phonon_energy_meV": 44}, "ground_state": {"method": "r²SCAN", "program": "dft", "energy_above_hull_meV_per_atom": 7, "magnetic_order": "none"}, "notes_on_the_results": {"notes": ["With an eighth of the points on the mesh for the Fermi surface, λ comes out within 1%. The full mesh's density of states is within 3% of the converged one. The phonons' own mesh wasn't refined. The phonons were calculated directly at none of the wavevectors that would double the primitive cell, so an instability there could be missed."]}, "run_times": {"this_property": ["r²SCAN single point, 2 runs (6 atoms): 4 s (150 k-points) and 17 s (1,300 k-points) on 4 vCPUs.", "r²SCAN relaxation (6 atoms, 640 k-points, 2 steps): 6 s on 4 vCPUs (AMD EPYC 9R45).", "r²SCAN DFPT electron–phonon coupling with its ground state, Boltzmann resistivity and Eliashberg equations (6 atoms, 9×9×9 k-mesh, 3×3×3 q-mesh, 22×22×22 fine k- and q-mesh): 6.5 min on 60 vCPUs (AMD EPYC).", "Together these used 6.5 vCPU-hours."]}}